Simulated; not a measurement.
{"formula": "V4GaAl", "space_group": "P4/mmm", "property": "magnetic ordering temperature, exchange couplings and magnons", "method": {"name": "r²SCAN linear response, with a classical Monte Carlo", "program": "The DFT code and UppASD 6.0.2"}, "notes": ["The spins are turned slightly, with all the electrons free to relax, and the energy is mapped on E = −Σ J e·e over pairs of unit vectors, so a positive J favours parallel spins.", "The model leaves out anisotropy, which can hold a collinear order against a small gain.", "The Curie–Weiss temperature is much rougher than an ordering temperature, and can have the wrong sign where couplings compete.", "A coupling's neighbours are the number of such pairs that an atom of its first site has, on average.", "An element's sites are numbered as they come in the structure."], "caution": "Some of these results are doubtful; see the notes after them.", "values": {"neel_temperature_K": null, "mean_field_temperature_K": null, "curie_weiss_temperature_K": -39, "model_keeps_the_order": false, "magnon_bandwidth_meV": null, "mean_spins_with_what_they_induce_μB": {"V1": 1.18, "V2": 0.95}, "chief_couplings": [{"pair": "V1–V2", "distance_Å": 2.54, "neighbours": 4, "spins": "opposed", "J_meV": -13.0}, {"pair": "V1–V2", "distance_Å": 4.77, "neighbours": 4, "spins": "parallel", "J_meV": 6.5}, {"pair": "V1–V2", "distance_Å": 4.86, "neighbours": 4, "spins": "parallel", "J_meV": 4.0}, {"pair": "V1–V2", "distance_Å": 5.11, "neighbours": 8, "spins": "opposed", "J_meV": 5.1}, {"pair": "V2–V2", "distance_Å": 2.99, "neighbours": 1, "spins": "opposed", "J_meV": 8.9}, {"pair": "V2–V2", "distance_Å": 3.14, "neighbours": 4, "spins": "parallel", "J_meV": 0.9}, {"pair": "V2–V2", "distance_Å": 5.35, "neighbours": 4, "spins": "opposed", "J_meV": -7.3}, {"pair": "V1–V1", "distance_Å": 3.1, "neighbours": 1, "spins": "opposed", "J_meV": -7.1}, {"pair": "V1–V1", "distance_Å": 3.14, "neighbours": 4, "spins": "parallel", "J_meV": 10.0}, {"pair": "V1–V1", "distance_Å": 4.44, "neighbours": 4, "spins": "parallel", "J_meV": -7.2}]}, "structure": {"cell": {"a": 3.138, "c": 8.552}, "sites": [["V", "2g", 0, 0, 0.319], ["V", "2h", 0.5, 0.5, 0.175], ["Ga", "1a", 0, 0, 0], ["Al", "1d", 0.5, 0.5, 0.5]], "relaxed_in": "r²SCAN", "starting_structure": "a calculated one from the Open Quantum Materials Database"}, "ground_state": {"method": "r²SCAN", "program": "dft", "energy_above_hull_meV_per_atom": null, "magnetic_order": "antiferromagnetic"}, "notes_on_the_results": {"notes": ["The state that began with all its spins parallel has lost its moments, and lies 4.6 meV per spin above this order in r²SCAN, which is far less than parallel spins do in the model. So its spins don't follow the model, and none of these values can be relied on.", "In this calculation it is a metal.", "All of one atom's couplings add up to: V1 +47.9, V2 +43.3 meV. In such a sum each counts as positive where it favours this order. The model fades them out between 12 and 24 Å, and each sum is of the faded ones, though the chief couplings are given whole. Couplings that aren't listed change these sums markedly. In the model, parallel spins lie 29 meV per spin above this order, with the structure held.", "Cooled in UppASD, the model ends in a spiral or canted state, 24 meV per spin below this order. That gain is 51.0% of the cooled state's energy. In that state the V1–V2 pairs at 2.54 Å that are opposed in this order have a mean cosine of −0.35, and the V1–V2 pairs at 5.11 Å that are opposed in this order have a mean cosine of +0.11.", "In a classical Monte Carlo (UppASD) the cooled state orders at 290 K, against 422 K in mean field. Since that state isn't the collinear order that was calculated, neither of its temperatures is given as a value. Couplings from small turns may not hold so far from the calculated order, so they suggest only that turning some spins would lower it. Moments this small change their size as they turn, which the model leaves out, so the temperatures may be wrong by a factor of two or more.", "The response is on a k-mesh of 1,024 points, with a smearing of 0.1 eV.", "A metal's distant couplings converge slowly. In our test on 142 metals of up to 16 atoms, by the force theorem, a k-mesh 1.5 times as fine, with the couplings faded out by 36 Å, changed the mean-field temperature by a median 1%. It changed those stiffnesses and magnon speeds that we would give as values by a median 3%, and one in ten by over 14%, and it reversed the order's stability against small turns in 9 of the metals.", "The remaining notes are on the crystal's structure and ground state.", "The energy above the hull isn't given, since it didn't pass our checks.", "DFT often gives a metal weak moments that the real one lacks, so this one's may not be real."]}, "run_times": {"this_property": ["r²SCAN single point (6 atoms, 196 k-points, spin-polarised, light settings): 10 s on 4 vCPUs (AMD EPYC).", "r²SCAN single point with exchange couplings (6 atoms, 1,024 k-points, spin-polarised): 7.8 min on 16 vCPUs (Intel Xeon).", "UppASD, classical Heisenberg Monte Carlo temperature scan with the model's ground state (4 spins and 5,468 couplings per cell, supercells of some thousands of spins): 14 min on 4 vCPUs (Intel Xeon).", "Together these used 3.0 vCPU-hours."]}}